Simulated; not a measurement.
{"formula": "V4W2C3As3", "space_group": "C2/c", "property": "orbital make-up of the electronic states", "method": {"name": "r²SCAN, with Löwdin's projections of the states", "program": "our DFT code", "known_error": "In our tests on 61 crystals, our DFT code and VASP agreed within 0.05 eV on a centre and 1 point on a share nine times in ten, but another choice of orbitals often changes a share by 10 to 60% of itself, and typically moves a centre by 0.1 eV, or by 0.3 for an early metal's d and 0.7 for a metal's p."}, "notes": ["Our DFT code projects the states on free atoms' orbitals, made orthogonal by Löwdin's method, and our own script averages over energy, so counts and shares are approximate.", "A shell's centre is the mean energy of the middle 80% of its filled states, over all its element's atoms, and its marks are the means around their 10% and 90% points. Its count includes its share of the bonds, so a formally empty shell has one too.", "Energies are from the Fermi level, and states are counted down to −17 eV. A shell may have gaps between its marks, so its centre is a mean and needn't be a level. Weight in a distant band can pull a mark far out, and the centre too.", "Densities of states are of both spins, and are converged to about 5%, except beside narrow peaks and in dips. Those at the Fermi level are averaged over about 0.1 eV, so beside a steep edge they take in its tail.", "The rest of the states lies in shells that aren't named, such as most elements' outer s, or in no orbital, as between the atoms. Most metals' empty p shells aren't projected on, so their neighbours' counts and shares take in part of that weight.", "These states are calculated without spin–orbit coupling, which would split W 5d."], "values": {"filled_shells": {"V 3d": {"electrons_per_atom": 3.9, "centre_eV": -2.98, "lower_mark_eV": -7.2, "upper_mark_eV": -0.4}, "W 5d": {"electrons_per_atom": 4.9, "centre_eV": -4.32, "lower_mark_eV": null, "upper_mark_eV": -1.0}, "C 2p": {"electrons_per_atom": 3.3, "centre_eV": -5.25, "lower_mark_eV": -7.1, "upper_mark_eV": -3.3}, "As 4s": {"electrons_per_atom": 1.6, "centre_eV": -12.23, "lower_mark_eV": -14.0, "upper_mark_eV": -8.1}, "As 4p": {"electrons_per_atom": 3.6, "centre_eV": -4.51, "lower_mark_eV": -7.6, "upper_mark_eV": -1.6}}, "states_at_the_fermi_level_per_eV_per_atom": 0.54, "mean_states_per_eV_per_atom_in_ranges_from_the_fermi_level": {"−1.5 to 0 eV": 0.41, "−0.3 to 0 eV": 0.57, "0 to 0.3 eV": 0.57, "0 to 1.5 eV": 0.93}, "shares_at_the_fermi_level_percent": {"V 3d": 69, "W 5d": 17, "As 4p": 8, "C 2p": 3, "As 4s": 1, "the rest": 3}, "states_at_the_fermi_level_per_eV_per_atom_of_its_element": {"V 3d": 1.12, "W 5d": 0.55, "C 2p": 0.067, "As 4s": 0.014, "As 4p": 0.16}}, "structure": {"cell": {"a": 9.468, "b": 5.468, "c": 11.88, "beta": 105.43}, "sites": [["V", "8f", 0.1135, 0.0813, 0.0909], ["V", "8f", 0.2188, 0.0849, 0.409], ["W", "8f", 0.0541, 0.4158, 0.909], ["C", "4c", 0.25, 0.25, 0], ["C", "8f", 0.0857, 0.243, 0.5], ["As", "4e", 0, 0.9278, 0.25], ["As", "8f", 0.1723, 0.4113, 0.2506]], "relaxed_in": "r²SCAN", "starting_structure": "a calculated one from the Open Quantum Materials Database"}, "ground_state": {"method": "r²SCAN", "program": "our DFT code", "energy_above_hull_meV_per_atom": 103, "magnetic_order": "none"}, "notes_on_the_results": {"notes": ["Part of W 5d lies far down, among the s bands, which pull its lower mark down to −9.6 eV, so that isn't given as a value.", "Within 1.5 eV of the Fermi level the density of states, per eV and atom and averaged over about 0.1 eV, is highest (1.24) at +0.90 eV. Within 1.5 eV of the Fermi level it is lowest (0.27) at −0.90 eV."]}, "run_times": {"this_property": ["Our DFT code, r²SCAN single point with density of states (24 atoms, 8×8×8 k-mesh, 15×15×15 k-mesh for the density of states): 3.2 min on 16 vCPUs (AMD EPYC)."]}}